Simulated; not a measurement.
{"formula": "Y11In6Ge4", "space_group": "I4/mmm", "property": "surface energy and work function", "of": {"face": "(1 0 1)", "terminations": ["Y, with Ge at 0.13 Å beneath it as cut", "YGe, with 2 Y at 0.61 Å beneath it as cut"]}, "method": {"name": "r²SCAN on a slab", "program": "dft", "known_error": "In our r²SCAN tests, work functions were 0.2 eV too low on average and up to 0.7 (37 faces of 16 crystals), and five elements' mean surface energies within 21% of measurement; compounds' are untested."}, "notes": ["The surface stress is rough: in our test on one face of a metal, it went from 0.8 to 1.9 N/m with the mesh and the thickness.", "The cut breaks 15.7 Y–In (3.08 to 3.45 Å), 8.7 Y–Y (3.62 to 3.75 Å), 7.0 Y–Ge (2.82 to 3.43 Å) and 1.7 In–In (3.06 Å) bonds per nm², for the two new faces together.", "The slab's two sides differ, so its energy and stress are their means, and any pair of numbers is in the order of the terminations.", "The slab is bare and stoichiometric. A learned potential (PET-OMat) chose its cut and starting positions, from which r²SCAN relaxed it, with its middle held. A reconstruction may have been missed, and no other thickness was tried."], "values": {"mean_surface_energy_J_per_m2": 1.27, "work_function_eV": [3.39, 3.32], "mean_tensile_surface_stress_averaged_over_directions_N_per_m": 0.8, "outer_atoms_move_out_from_slab_middle_A": [{"Y": -0.39}, {"Ge": -0.08, "Y": 0.0}]}, "structure": {"cell": {"a": 11.504, "c": 16.328}, "sites": [["Y", "4e", 0, 0, 0.3328], ["Y", "8h", 0.1689, 0.1689, 0], ["Y", "16n", 0, 0.2501, 0.1876], ["Y", "16n", 0, 0.3453, 0.3989], ["In", "8h", 0.3718, 0.3718, 0], ["In", "16m", 0.2063, 0.2063, 0.3294], ["Ge", "4d", 0, 0.5, 0.25], ["Ge", "4e", 0, 0, 0.1228], ["Ge", "8i", 0.3467, 0, 0]], "relaxed_in": "r²SCAN", "starting_structure": "a calculated one from the Materials Project", "slab": {"atoms": 84, "thickness_A": 18.8, "surface_cell": {"a": 11.5, "b": 11.52, "gamma": 119.9}}}, "ground_state": {"method": "r²SCAN", "program": "dft", "energy_above_hull_meV_per_atom": 0, "magnetic_order": "none"}, "notes_on_the_results": {"notes": ["Another cut of this face gives 1.17 J/m², as the mean of its two sides.", "Another cut of this face gives 1.27 J/m²."]}, "run_times": {"this_property": ["The learned potential PET-OMat, first guess at the structure, which DFT may not use (42 atoms): 12 s on 4 vCPUs (AMD EPYC).", "The learned potential PET-OMat, screening and relaxations of candidate slabs, 4 runs: from 76 s (at most 112 atoms, 1 face) to 8.5 min (at most 164 atoms, 7 faces) on 16 vCPUs (AMD EPYC), summing to 14 min.", "r²SCAN relaxation in a fixed cell, 8 runs (84 atoms, 16 k-points, cell with vacuum): from 2.3 min (5 steps) to 4.9 min (6 steps) on 16 vCPUs (AMD EPYC), summing to 27 min.", "r²SCAN single point, 11 runs: from 75 s (42 atoms, 200 k-points) to 3.7 min (84 atoms, 25 k-points, cell with vacuum) on 16 vCPUs (AMD EPYC), summing to 24 min.", "Together these used 17 vCPU-hours.", "These runs were for 8 cuts of its faces together."]}}